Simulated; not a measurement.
{"material": "amorphous In₁₁Se₈₉", "nominal_atomic_percent": {"In": 11.0, "Se": 89.0}, "how_its_cells_were_made": "A learned potential (a NEP) cooled 6 melts of about 100 atoms (starting temperature 1200 K) at 0.7 K/ps, under 0.3 GPa, and another, PET-MAD, annealed them. VASP, in r²SCAN+rVV10 without spin, then relaxed each glass's atoms and volume at 0 K. The melts were cooled under a load, which was chosen to bring six trial glasses near their measured densities. So fast a quench leaves more disorder than a real glass has, and the composition may really crystallise or unmix.", "cell": "Number 4 of 6. One cell's values scatter about the glass's.", "atoms_in_the_cell": {"In": 10, "Se": 87}, "structure": {"method": "A learned potential's quench, last relaxed in r²SCAN+rVV10 by our DFT code.", "cubic_cell_side_angstrom": 14.379, "positions_angstrom": {"In": [[13.83, 6.11, 10.65], [0.26, 9.92, 11.01], [0.47, 11.23, 6.47], [1.9, 8.18, 8.03], [13.23, 13.58, 12.94], [2.54, 12.52, 3.67], [12.73, 12.6, 2.77], [12.48, 8.46, 13.46], [13.09, 4.2, 0.3], [1.59, 1.2, 1.84]], "Se": [[3.83, 10.93, 1.94], [9.9, 8.53, 13.76], [0.47, 2.63, 9.42], [11.38, 13.98, 4.56], [6.23, 11.48, 13.44], [4.26, 13.55, 6.98], [3.52, 4.35, 5.51], [12.99, 2.4, 4.67], [10.04, 0.39, 8.26], [1.55, 0.47, 4.29], [10.65, 13.67, 13.05], [9.7, 2.8, 14.0], [9.4, 11.7, 8.78], [14.23, 13.82, 0.95], [5.18, 7.62, 0.48], [11.03, 3.07, 5.79], [4.12, 2.74, 3.83], [10.15, 11.47, 12.29], [13.7, 10.83, 13.22], [7.8, 0.97, 8.41], [3.5, 13.94, 9.12], [7.52, 10.93, 7.6], [9.09, 5.23, 7.35], [7.98, 0.95, 4.76], [11.26, 2.41, 8.02], [9.41, 14.3, 3.23], [10.11, 9.7, 2.72], [2.47, 8.57, 11.73], [9.15, 10.45, 4.71], [13.97, 6.16, 13.24], [11.42, 9.46, 7.84], [14.05, 4.61, 4.74], [4.1, 7.47, 6.96], [3.65, 0.84, 0.3], [7.22, 8.69, 8.16], [11.95, 6.29, 1.97], [10.74, 11.58, 1.41], [3.58, 6.86, 3.35], [6.06, 6.76, 12.84], [13.82, 4.62, 8.57], [1.93, 8.08, 0.37], [13.06, 8.34, 1.74], [12.66, 7.53, 7.16], [3.95, 8.59, 4.89], [0.35, 13.67, 10.83], [10.79, 4.63, 10.8], [9.77, 6.21, 13.99], [11.24, 2.61, 1.31], [5.49, 8.77, 9.78], [12.55, 8.35, 10.68], [8.13, 6.62, 2.46], [8.95, 5.45, 11.89], [2.08, 6.74, 10.28], [2.46, 1.06, 12.71], [7.27, 6.65, 4.65], [1.01, 3.81, 1.67], [1.54, 10.62, 8.89], [4.89, 12.18, 10.06], [3.73, 3.01, 7.43], [2.16, 10.44, 0.4], [1.64, 1.88, 7.56], [6.07, 3.56, 2.82], [11.0, 2.33, 11.89], [3.29, 11.52, 6.06], [8.32, 11.86, 10.92], [11.09, 10.95, 6.03], [5.01, 14.01, 3.56], [13.6, 13.41, 7.25], [9.08, 7.24, 6.04], [12.21, 5.94, 4.31], [2.24, 3.55, 12.43], [4.19, 11.81, 12.27], [2.8, 4.3, 0.11], [0.19, 8.33, 6.01], [7.77, 3.28, 4.42], [5.7, 2.93, 10.54], [7.58, 1.59, 10.73], [12.97, 12.83, 9.41], [6.83, 13.32, 0.38], [6.76, 4.95, 7.61], [6.88, 8.64, 11.7], [7.08, 8.51, 1.55], [13.19, 2.3, 12.59], [1.36, 7.47, 2.57], [6.34, 12.47, 2.54], [0.23, 11.08, 3.77], [6.21, 5.15, 9.89]]}}, "density": {"method": "The volume that VASP's r²SCAN+rVV10 gave after the learned potential's quench.", "known_error": "It was about 4% under the measured density in 32 chalcogenide glasses and films.", "g_per_cm3": 4.48}, "thermal_conductivity": {"method": "Calculated by the harmonic theory of Allen and Feldman, in r²SCAN+rVV10 without spin, by our plane-wave PAW DFT code. That relaxed the cell's atoms again at its volume, to 0.003 eV/Å, and found its force constants by perturbation theory, at 300 eV and Γ. They were interpolated to 4×4×4 wavevectors. The long-ranged forces of the Born charges are left out in this cell, where the filled and empty levels at that k-point, which may be a defect's, lie within 0.5 eV, and the levels there are smeared by 0.05 eV. A mode's diffusivity sums its couplings to the others by the heat flux, and we gave that sum's delta function a Gaussian's standard deviation of 0.35 meV, which is four spacings of the lower half of the modes. The modes have Bose–Einstein statistics, and the structure is frozen at every temperature. Anharmonicity, the long free paths of sound waves, any electrons' heat and a film's interfaces are left out.", "known_error": "It usually reads low, and it failed its check on changes. For about 35 chalcogenide glasses and films at room temperature, it gave a median of about 0.75 of the measured value, and 0.6 to 1.15 for eight in ten. Most bulk selenides read about 0.7, as did Ge₂Sb₂Te₅, the best-measured film, while one laboratory's films and two Te-rich glasses mostly read high. It followed the changes among bulk Ge–Ga–Se glasses, but among like tellurides it did worse than assuming none. Other temperatures are unchecked, and many such glasses soften or crystallise below 600 K.", "cautions": ["Some of these results are doubtful; see the notes after them."], "at_300_k_w_per_m_k": 0.141, "along_x_y_and_z_at_300_k_w_per_m_k": [0.115, 0.131, 0.175], "by_temperature_w_per_m_k": {"100 K": 0.13, "150 K": 0.136, "200 K": 0.139, "250 K": 0.14, "300 K": 0.141, "400 K": 0.141, "500 K": 0.142, "600 K": 0.142}, "notes_on_the_results": {"cautions": ["In this cell, some interpolated modes away from Γ are imaginary, and are left out."]}}, "run_times": ["r²SCAN+rVV10 relaxation, perturbation theory and Allen–Feldman sums in our DFT code (97 atoms): 1,019 s on 16 vCPUs (AMD EPYC)."]}